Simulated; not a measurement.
{"formula": "SnGe7Te8", "space_group": "R3m", "property": "core-level binding energy in X-ray photoemission", "of": {"line": "Ge 3d5/2"}, "method": {"name": "HSE06 without the valence electrons' spin–orbit coupling, with a core electron taken out of one atom in a supercell of 64 atoms, and the valence electrons relaxed (ΔSCF)", "program": "dft", "known_error": "In our tests without moments, this calculation in HSE06 put 15 measured lines of elements past Ti too low by 0.4 to 2.8 eV, so only differences between one element's crystals should be set against measurements."}, "notes": ["The hole leaves the supercell charged. The DFT code adds 0.05 eV for its periodic images, with the electrons' permittivity of 31.5 to 39.0 that it gives in r²SCAN.", "Counted from the valence band's top, an energy tells as much of that top as of the atom's charge, and a spectrum that is counted from the Fermi level would lie higher.", "If the valence band's top is mainly of the p states of Te, spin–orbit coupling would raise it, and the energy with it, by tenths of an eV.", "The sites of Ge are numbered as the structure lists them, and a value without a site is the mean over its atoms.", "The energies are the calculation's own, with no measured line to set their scale. In the supercell, the DFT code's search for a lower state of the electrons was off. Satellites, vibrations and surfaces are left out."], "caution": "The crystal's structure or ground state is in some doubt; see the notes after the results.", "values": {"binding_energy_from_the_valence_band_top_eV": 29.54, "binding_energy_from_the_valence_band_top_by_site_eV": {"Ge1": 29.53, "Ge2": 29.54, "Ge3": 29.54}, "counted_from": "the valence band's top"}, "structure": {"cell": {"a": 8.415, "c": 21.837}, "sites": [["Sn", "3a", 0, 0, 0], ["Ge", "3a", 0, 0, 0.4979], ["Ge", "9b", 0.1672, 0.8328, 0.3267], ["Ge", "9b", 0.1662, 0.8338, 0.8279], ["Te", "3a", 0, 0, 0.2611], ["Te", "3a", 0, 0, 0.7614], ["Te", "9b", 0.1619, 0.8381, 0.5923], ["Te", "9b", 0.1685, 0.8315, 0.0964]], "relaxed_in": "r²SCAN+rVV10", "starting_structure": "an ordered model of a disordered alloy, made by putting other elements into a structure from the Materials Project or the Crystallography Open Database and relaxing it with the learned potential PET-OMat"}, "ground_state": {"method": "r²SCAN+rVV10", "program": "dft", "energy_above_hull_meV_per_atom": 30, "magnetic_order": "none"}, "notes_on_the_results": {"notes": ["The same calculation in plain r²SCAN gives a mean of 30.32 eV. Part of that difference is the core's own, and alike in all of the element's crystals.", "The remaining notes are on the crystal's structure and ground state.", "In r²SCAN+rVV10, a gap as narrow as this crystal's is often half the real one, or less."]}, "run_times": {"this_property": ["HSE06 single point (16 atoms, 16 k-points): 32 s on 16 vCPUs (AMD EPYC).", "r²SCAN DFPT permittivity and Born charges with their ground state (16 atoms, 108 k-points, 768-point k-mesh for the density and further k-points of its own for the field's response): 12 min on 16 vCPUs (AMD EPYC).", "pydefect, image-charge correction: 1 s on 4 vCPUs (Intel Xeon).", "HSE06 ΔSCF core-level binding energy from a ground state and a spin-polarised core-hole run, 3 runs (64 atoms, 4 k-points): 29 to 49 min each on 32 vCPUs, summing to 2.0 h.", "r²SCAN+rVV10 single point (16 atoms, 16 k-points): 12 s on 4 vCPUs (AMD EPYC).", "r²SCAN single point (16 atoms, 16 k-points): 7 s on 4 vCPUs (AMD EPYC).", "r²SCAN ΔSCF core-level binding energy from a ground state and a spin-polarised core-hole run, 3 runs (64 atoms, 4 k-points): 1.8 to 2.5 min each on 16 vCPUs (AMD EPYC), summing to 6.2 min.", "Together these used 69 vCPU-hours."]}}